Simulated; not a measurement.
{"film": "organosilicate glass (SiCOH) with one methyl group to each Si", "gas": "HF", "bond": "Si–CH₃", "reaction": "Si–CH₃ + HF → Si–F + CH₄", "method": "Plane-wave PAW DFT in VASP 6.6.1, at Γ, in fixed periodic cells with one molecule and no spin. The learned potential PET-MAD, with D3(BJ), proposed paths from each bond's roomiest sides, chose the bonds that DFT repeats, and chose the optimiser's steps. r²SCAN+rVV10 converged every minimum and saddle on its own forces at 400 eV, and relaxed down both sides of each saddle. Vibrations, and the energies that an outcome or a doubt quotes, are also at those settings. The other energies are single points at those structures, at 600 eV and with harder PAW datasets for most non-metals, in r²SCAN+rVV10, r²SCAN, rev-vdW-DF2 and PBE0-D3(BJ), of which the last three may prefer other structures. The top and the products were also tried as a triplet and with opposed spins, in r²SCAN+rVV10.", "cells": "The film is modelled by 5 periodic cells, with no surface, which were chosen from 12 for a low energy and a wide gap. Each was built from chosen groups, with no dangling bond, by Wooten, Winer and Weaire's bond switching on our own rough springs, at a chosen 1.3 g/cm³, so its chemistry is assumed, and a deposited film has more defects. The learned potential PET-MAD-S 1.6 then relaxed each, with or without a brief anneal, and kept whichever of 70 or more local disturbances lowered it, and r²SCAN+rVV10 relaxed it to zero stress. This record uses 3 of them, with their atoms relaxed again in VASP.", "atoms_in_a_cell": {"Si": 22, "C": 22, "O": 33, "H": 66}, "check_against_measurements": "These reactions missed our check against the literature, which is thin, and covers only H₂O and H₂ at Si–O, Ge–O, Si–Si and Si–N. With zero-point energies, r²SCAN+rVV10's lowest energies of reaction were 0.5 to 1.6 eV under four measured enthalpies, in silica, a sodium silicate and amorphous silicon, with one sign right. That mean error of 1.1 eV, or 530% of their size, misses both our first mark of 35% and the looser 0.3 eV that replaced it. Looking afterwards, we found each measured value between our lowest and typical ones, so these quickly made cells' most strained bonds are probably weaker than those that such measurements see. Only two of three measured orders were right, as H₂ came out harder to free from silicon than from its nitride. Two barriers met their mark of 25% on average, which says little: H₂'s release from silicon was 36% too high, and SiO₂'s typical barrier for H₂O matched a value that a model only extrapolates from the growth of cracks.", "known_errors": "In 14 such reactions of small molecules, all four functionals put the top too low against CCSD(T), by 0.16 to 0.23 eV on average (12 to 18%). So their agreement doesn't bound the error, and a rate may be 10³ to 10⁴ times too high at 25 °C, though tunnelling would raise the true one. Their energies of reaction were 0.03 to 0.05 eV off (4 to 8%). At 26 bonds in films, none of them a sulphide or selenide, our second DFT code agreed in r²SCAN+rVV10 to about 0.01 eV (1 to 2%). So did a 2×2×2 mesh, but for In₂O₃ and silicon's Si–Si, where it was 0.05 to 0.08 eV higher (3 to 13%). The search can miss the molecule's lowest pose near a bond, which leaves a barrier too low. The rest is by the learned potential. In a cell twice as wide, tops moved by 0.05 eV on average (3%) and products by 0.08 eV (13%), mostly down. The choice of random bonds leaves a typical value unsure by about 0.2 eV (11% of a top, and 27% of an energy of reaction), and a lowest value depends on these cells' few most strained bonds. In eight cases of silicon's compounds with no metal, a search with twice the effort moved no lowest or median top or energy of reaction by over 0.07 eV (7% of their mean size).", "definitions": "The molecule H–Y splits across one of the film's bonds M–X, to give M–Y and X–H. Here M is Si, X is C, and Y is the molecule's F. Energies over the free gas include the strain of making room in a cell of fixed volume, which a surface would spare, and which can outweigh the bonds' own energies in a dense film or for a large molecule. The molecule reacts alone, inside the film. A second molecule, a surface, a charge or a radical can lower the barrier greatly. Other reactions, as where H goes to an atom that isn't bonded to M, weren't searched, and may be easier or end lower. These products too may lie lower once they have moved further apart. The top is the path's highest saddle, and the barrier counts from the lowest minimum found before it, which is usually the intact molecule near the bond or bound to M. Its way through the film to that minimum isn't included, and may be the slower step. The potential also proposed other forms of the molecule and of the products near the path's two ends, and the ways between those and the path weren't followed. The energy of reaction is that of the products' lowest form found, with the molecule that leaves taken to the gas. Where the film relaxed lower once the gas was taken away, energies count from that. Rates are for one bond, by harmonic transition-state theory, with no tunnelling or back reaction. Only the molecule, M, X and X's own H vibrate, none more softly than 60 cm⁻¹. A prefactor goes with the barrier as given, and so holds the zero-point term. The rate at 1 bar is the rate once there times the chance that a molecule is there, in equilibrium with an ideal gas, and free energies have each gas at 1 bar. The film needn't last at these temperatures.", "search": "The cells have 66 such bonds. The potential searched 24 at random, and 24 more whose tops or products were their cell's lowest in a quicker look at the rest. At the random ones it found a saddle at 24. Those counts aren't DFT's.", "summary_eV": {"the lowest top over the free gas": {"r²SCAN+rVV10": 1.22, "r²SCAN": 1.35, "rev-vdW-DF2": 1.23, "PBE0-D3(BJ)": 1.43}, "the barrier at the bond with the lowest top": {"r²SCAN+rVV10": 1.75, "r²SCAN": 1.75, "rev-vdW-DF2": 1.72, "PBE0-D3(BJ)": 1.88}, "the lowest energy of reaction": {"r²SCAN+rVV10": -1.73, "r²SCAN": -1.86, "rev-vdW-DF2": -1.6, "PBE0-D3(BJ)": -1.55}, "a typical top over the free gas": {"r²SCAN+rVV10": 1.41, "r²SCAN": 1.54, "rev-vdW-DF2": 1.46, "PBE0-D3(BJ)": 1.61, "note": "It's over 3 bonds."}, "a typical barrier": {"r²SCAN+rVV10": 1.91, "r²SCAN": 1.92, "rev-vdW-DF2": 1.92, "PBE0-D3(BJ)": 2.03, "note": "It's over 3 bonds."}, "a typical energy of reaction": {"r²SCAN+rVV10": -1.6, "r²SCAN": -1.72, "rev-vdW-DF2": -1.46, "PBE0-D3(BJ)": -1.44, "note": "It's over 3 bonds."}}, "methods_agree_on": {"the sign of the lowest energy of reaction": true, "the sign of a typical energy of reaction": true, "the order of the bonds' tops": true, "the order of their energies of reaction": true}, "bonds": [{"cell": 1, "atoms_M_and_X": [6, 36], "chosen_for": "low products", "outcome": "The path has one saddle.", "over_the_free_gas_and_the_bare_film_eV": {"before the top": {"r²SCAN+rVV10": -0.37, "r²SCAN": -0.22, "rev-vdW-DF2": -0.2, "PBE0-D3(BJ)": -0.2}, "top": {"r²SCAN+rVV10": 1.48, "r²SCAN": 1.64, "rev-vdW-DF2": 1.58, "PBE0-D3(BJ)": 1.73}, "products": {"r²SCAN+rVV10": -1.73, "r²SCAN": -1.86, "rev-vdW-DF2": -1.6, "PBE0-D3(BJ)": -1.55}}, "barrier_eV": {"r²SCAN+rVV10": 1.85, "r²SCAN": 1.86, "rev-vdW-DF2": 1.77, "PBE0-D3(BJ)": 1.93}, "r²SCAN+rVV10": {"zero-point_energies_to_add_eV": {"before the top": 0.08, "top": -0.01, "products": 0.03}, "top's_imaginary_wavenumber_with_the_rest_of_the_film_held_per_cm": 600, "bare_film": {"M's_neighbours_Å": "O 1.62, O 1.63, O 1.63, C 1.85", "X's_neighbours_Å": "H 1.09, H 1.09, H 1.10, Si 1.85", "angles_at_X_from_M_degrees": [110, 110, 113], "distances_Å": {"M–X": 1.85}, "Bader_charges": {"M": 3.15, "X": -0.75}, "gap_at_Γ_eV": {"r²SCAN+rVV10": 5.91, "PBE0-D3(BJ)": 7.65}}, "before the top": {"distances_Å": {"M–X": 1.84, "M–Y": 3.32, "Y–H": 0.96, "X–H": 3.19}, "Bader_charges": {"M": 3.14, "X": -0.74, "Y": -0.8, "H": 0.74}, "Y's_neighbours_Å": "H 0.96", "gap_at_Γ_eV": {"r²SCAN+rVV10": 5.93, "PBE0-D3(BJ)": 7.67}}, "top": {"distances_Å": {"M–X": 2.1, "M–Y": 2.01, "Y–H": 1.27, "X–H": 1.27}, "Bader_charges": {"M": 3.2, "X": -0.66, "Y": -0.8, "H": 0.44}, "gap_at_Γ_eV": {"r²SCAN+rVV10": 5.9, "PBE0-D3(BJ)": 7.65}}, "products": {"distances_Å": {"M–Y": 1.6}, "Bader_charges": {"M": 3.27, "Y": -0.86}, "Y's_neighbours_Å": "Si 1.60", "gap_at_Γ_eV": {"r²SCAN+rVV10": 5.87, "PBE0-D3(BJ)": 7.61}}, "atoms_about_M_at_the_top_Å": "Si(M) 0.00 0.00 0.00; O -0.23 -0.72 -1.42; O -0.60 -0.55 1.39; O -0.92 1.33 -0.22; H(H) 1.79 -0.08 0.22; F(Y) 1.49 -1.31 0.34; C(X) 1.74 1.18 0.08; H 1.34 1.85 0.83; H 1.72 1.63 -0.91; Si -0.07 -0.60 2.94; H 2.79 1.04 0.35; O 1.85 -2.11 -2.35; H 3.96 -0.95 -0.01; H 3.93 0.00 -1.53; C 4.21 -0.96 -1.08", "rates": {"25 °C": {"log10_prefactor_per_s": 13.7, "log10_rate_once_there_per_s": -17.6, "log10_rate_at_1_bar_per_s": -19.3, "its_range_over_the_methods": [-23.4, -19.3], "free_energy_of_reaction_eV": -1.7}, "400 °C": {"log10_prefactor_per_s": 12.8, "log10_rate_once_there_per_s": -1.0, "log10_rate_at_1_bar_per_s": -5.7, "its_range_over_the_methods": [-7.5, -5.7], "free_energy_of_reaction_eV": -1.66}, "900 °C": {"log10_prefactor_per_s": 12.6, "log10_rate_once_there_per_s": 4.6, "log10_rate_at_1_bar_per_s": -0.9, "its_range_over_the_methods": [-2.0, -0.9], "free_energy_of_reaction_eV": -1.59}}}}, {"cell": 1, "atoms_M_and_X": [11, 37], "chosen_for": "being typical", "outcome": "The path has one saddle. The barrier counts from another minimum of the molecule's, which lies 0.04 eV under the path's start.", "over_the_free_gas_and_the_bare_film_eV": {"before the top": {"r²SCAN+rVV10": -0.54, "r²SCAN": -0.42, "rev-vdW-DF2": -0.49, "PBE0-D3(BJ)": -0.46}, "top": {"r²SCAN+rVV10": 1.43, "r²SCAN": 1.55, "rev-vdW-DF2": 1.49, "PBE0-D3(BJ)": 1.63}, "products": {"r²SCAN+rVV10": -1.58, "r²SCAN": -1.7, "rev-vdW-DF2": -1.44, "PBE0-D3(BJ)": -1.43}}, "barrier_eV": {"r²SCAN+rVV10": 1.97, "r²SCAN": 1.97, "rev-vdW-DF2": 1.98, "PBE0-D3(BJ)": 2.1}, "r²SCAN+rVV10": {"zero-point_energies_to_add_eV": {"before the top": 0.08, "top": -0.01, "products": 0.04}, "top's_imaginary_wavenumber_with_the_rest_of_the_film_held_per_cm": 630, "bare_film": {"M's_neighbours_Å": "O 1.63, O 1.63, O 1.63, C 1.84", "X's_neighbours_Å": "H 1.09, H 1.10, H 1.10, Si 1.84", "angles_at_X_from_M_degrees": [110, 111, 113], "distances_Å": {"M–X": 1.84}, "Bader_charges": {"M": 3.15, "X": -0.75}, "gap_at_Γ_eV": {"r²SCAN+rVV10": 5.91, "PBE0-D3(BJ)": 7.65}}, "before the top": {"distances_Å": {"M–X": 1.84, "M–Y": 3.53, "Y–H": 0.96, "X–H": 2.92}, "Bader_charges": {"M": 3.15, "X": -0.74, "Y": -0.79, "H": 0.74}, "Y's_neighbours_Å": "H 0.96", "gap_at_Γ_eV": {"r²SCAN+rVV10": 5.92, "PBE0-D3(BJ)": 7.67}}, "top": {"distances_Å": {"M–X": 2.11, "M–Y": 1.99, "Y–H": 1.25, "X–H": 1.28}, "Bader_charges": {"M": 3.2, "X": -0.7, "Y": -0.8, "H": 0.46}, "gap_at_Γ_eV": {"r²SCAN+rVV10": 5.92, "PBE0-D3(BJ)": 7.67}}, "products": {"distances_Å": {"M–Y": 1.59}, "Bader_charges": {"M": 3.27, "Y": -0.86}, "Y's_neighbours_Å": "Si 1.59", "gap_at_Γ_eV": {"r²SCAN+rVV10": 5.9, "PBE0-D3(BJ)": 7.63}}, "atoms_about_M_at_the_top_Å": "Si(M) 0.00 0.00 0.00; O -0.94 0.50 -1.22; O 0.12 0.90 1.34; O -0.84 -1.31 0.56; H(H) 1.69 -0.05 -0.66; F(Y) 1.44 1.17 -0.71; C(X) 1.58 -1.31 -0.51; H 1.61 -1.81 0.46; H 1.05 -1.90 -1.26; H 2.63 -1.23 -0.82; H 0.51 3.34 -1.07; H 3.14 0.58 1.82; H 0.50 -3.87 0.47; H 3.52 -0.18 -2.92; H 2.76 -3.66 -0.67", "rates": {"25 °C": {"log10_prefactor_per_s": 13.4, "log10_rate_once_there_per_s": -19.9, "log10_rate_at_1_bar_per_s": -19.9, "its_range_over_the_methods": [-22.3, -19.9], "free_energy_of_reaction_eV": -1.53}, "400 °C": {"log10_prefactor_per_s": 12.5, "log10_rate_once_there_per_s": -2.2, "log10_rate_at_1_bar_per_s": -5.3, "its_range_over_the_methods": [-6.8, -5.3], "free_energy_of_reaction_eV": -1.49}, "900 °C": {"log10_prefactor_per_s": 12.3, "log10_rate_once_there_per_s": 3.8, "log10_rate_at_1_bar_per_s": -0.8, "its_range_over_the_methods": [-1.6, -0.8], "free_energy_of_reaction_eV": -1.4}}}}, {"cell": 1, "atoms_M_and_X": [20, 40], "chosen_for": "a low top", "outcome": "The path has one saddle. The barrier counts from another minimum of the molecule's, which lies 0.02 eV under the path's start.", "over_the_free_gas_and_the_bare_film_eV": {"before the top": {"r²SCAN+rVV10": -0.53, "r²SCAN": -0.41, "rev-vdW-DF2": -0.48, "PBE0-D3(BJ)": -0.45}, "top": {"r²SCAN+rVV10": 1.22, "r²SCAN": 1.35, "rev-vdW-DF2": 1.23, "PBE0-D3(BJ)": 1.43}, "products": {"r²SCAN+rVV10": -1.68, "r²SCAN": -1.79, "rev-vdW-DF2": -1.55, "PBE0-D3(BJ)": -1.52}}, "barrier_eV": {"r²SCAN+rVV10": 1.75, "r²SCAN": 1.75, "rev-vdW-DF2": 1.72, "PBE0-D3(BJ)": 1.88}, "r²SCAN+rVV10": {"zero-point_energies_to_add_eV": {"before the top": 0.07, "top": -0.02, "products": 0.04}, "top's_imaginary_wavenumber_with_the_rest_of_the_film_held_per_cm": 642, "bare_film": {"M's_neighbours_Å": "O 1.64, O 1.65, C 1.85, C 1.86", "X's_neighbours_Å": "H 1.10, H 1.10, H 1.10, Si 1.86", "angles_at_X_from_M_degrees": [110, 111, 112], "distances_Å": {"M–X": 1.86}, "Bader_charges": {"M": 3.04, "X": -0.75}, "gap_at_Γ_eV": {"r²SCAN+rVV10": 5.91, "PBE0-D3(BJ)": 7.65}}, "before the top": {"distances_Å": {"M–X": 1.85, "M–Y": 3.47, "Y–H": 0.97, "X–H": 3.59}, "Bader_charges": {"M": 3.04, "X": -0.75, "Y": -0.81, "H": 0.76}, "Y's_neighbours_Å": "H 0.97", "gap_at_Γ_eV": {"r²SCAN+rVV10": 6.15, "PBE0-D3(BJ)": 7.93}}, "top": {"distances_Å": {"M–X": 2.12, "M–Y": 2.04, "Y–H": 1.26, "X–H": 1.28}, "Bader_charges": {"M": 3.07, "X": -0.67, "Y": -0.79, "H": 0.43}, "gap_at_Γ_eV": {"r²SCAN+rVV10": 6.13, "PBE0-D3(BJ)": 7.93}}, "products": {"distances_Å": {"M–Y": 1.61}, "Bader_charges": {"M": 3.16, "Y": -0.86}, "Y's_neighbours_Å": "Si 1.61", "gap_at_Γ_eV": {"r²SCAN+rVV10": 6.18, "PBE0-D3(BJ)": 7.96}}, "atoms_about_M_at_the_top_Å": "Si(M) 0.00 0.00 0.00; O 1.30 0.19 0.95; O -0.42 -1.57 0.35; H(H) -0.92 1.50 0.43; C 0.06 0.03 -1.85; F(Y) 0.04 2.02 -0.20; C(X) -1.76 0.69 0.97; H -0.78 0.62 -2.23; H 0.97 0.53 -2.19; H 0.01 -0.97 -2.29; H -1.56 0.21 1.92; H -2.47 0.12 0.37; H -2.25 1.66 1.20; H 0.80 2.93 2.00; H 0.02 1.86 3.16; H 2.13 3.13 -1.68; H -1.15 4.26 -0.66", "rates": {"25 °C": {"log10_prefactor_per_s": 13.7, "log10_rate_once_there_per_s": -15.9, "log10_rate_at_1_bar_per_s": -15.9, "its_range_over_the_methods": [-18.3, -15.4], "free_energy_of_reaction_eV": -1.64}, "400 °C": {"log10_prefactor_per_s": 12.9, "log10_rate_once_there_per_s": -0.2, "log10_rate_at_1_bar_per_s": -3.4, "its_range_over_the_methods": [-4.9, -3.4], "free_energy_of_reaction_eV": -1.61}, "900 °C": {"log10_prefactor_per_s": 12.6, "log10_rate_once_there_per_s": 5.1, "log10_rate_at_1_bar_per_s": 0.6, "its_range_over_the_methods": [-0.3, 0.6], "free_energy_of_reaction_eV": -1.54}}}}, {"cell": 2, "atoms_M_and_X": [3, 40], "chosen_for": "being typical", "outcome": "The path has one saddle. The barrier counts from another minimum of the molecule's, which lies 0.17 eV under the path's start.", "over_the_free_gas_and_the_bare_film_eV": {"before the top": {"r²SCAN+rVV10": -0.44, "r²SCAN": -0.33, "rev-vdW-DF2": -0.4, "PBE0-D3(BJ)": -0.37}, "top": {"r²SCAN+rVV10": 1.4, "r²SCAN": 1.54, "rev-vdW-DF2": 1.45, "PBE0-D3(BJ)": 1.62}, "products": {"r²SCAN+rVV10": -1.59, "r²SCAN": -1.72, "rev-vdW-DF2": -1.43, "PBE0-D3(BJ)": -1.44}}, "barrier_eV": {"r²SCAN+rVV10": 1.84, "r²SCAN": 1.87, "rev-vdW-DF2": 1.85, "PBE0-D3(BJ)": 1.99}, "r²SCAN+rVV10": {"zero-point_energies_to_add_eV": {"before the top": 0.07, "top": -0.02, "products": 0.04}, "top's_imaginary_wavenumber_with_the_rest_of_the_film_held_per_cm": 607, "bare_film": {"M's_neighbours_Å": "O 1.62, O 1.63, O 1.64, C 1.84", "X's_neighbours_Å": "H 1.09, H 1.09, H 1.10, Si 1.84", "angles_at_X_from_M_degrees": [109, 111, 113], "distances_Å": {"M–X": 1.84}, "Bader_charges": {"M": 3.15, "X": -0.74}, "gap_at_Γ_eV": {"r²SCAN+rVV10": 5.89, "PBE0-D3(BJ)": 7.66}}, "before the top": {"distances_Å": {"M–X": 1.84, "M–Y": 4.81, "Y–H": 0.95, "X–H": 3.46}, "Bader_charges": {"M": 3.15, "X": -0.78, "Y": -0.8, "H": 0.75}, "Y's_neighbours_Å": "H 0.95", "gap_at_Γ_eV": {"r²SCAN+rVV10": 5.85, "PBE0-D3(BJ)": 7.64}}, "top": {"distances_Å": {"M–X": 2.09, "M–Y": 2.02, "Y–H": 1.26, "X–H": 1.27}, "Bader_charges": {"M": 3.19, "X": -0.73, "Y": -0.8, "H": 0.44}, "gap_at_Γ_eV": {"r²SCAN+rVV10": 5.9, "PBE0-D3(BJ)": 7.66}}, "products": {"distances_Å": {"M–Y": 1.59}, "Bader_charges": {"M": 3.27, "Y": -0.85}, "Y's_neighbours_Å": "Si 1.59", "gap_at_Γ_eV": {"r²SCAN+rVV10": 5.92, "PBE0-D3(BJ)": 7.68}}, "atoms_about_M_at_the_top_Å": "Si(M) 0.00 0.00 0.00; O -0.83 0.91 -1.06; O -0.56 -0.01 1.52; O 1.41 0.83 0.15; H(H) -0.12 -1.69 -0.64; F(Y) -1.32 -1.49 -0.35; C(X) 1.14 -1.56 -0.81; H 1.58 -0.99 -1.62; H 1.83 -1.68 0.03; Si 1.75 2.43 0.06; H 0.95 -2.57 -1.22; Si -1.63 -0.85 2.43; H -0.79 -1.15 -2.76; H -3.41 -0.49 0.78; C -3.24 -1.22 1.58; H -3.22 -2.21 1.11; C -1.29 -1.89 -3.39; H -1.61 -2.71 -2.74", "rates": {"25 °C": {"log10_prefactor_per_s": 13.4, "log10_rate_once_there_per_s": -17.7, "log10_rate_at_1_bar_per_s": -17.9, "its_range_over_the_methods": [-21.3, -17.9], "free_energy_of_reaction_eV": -1.56}, "400 °C": {"log10_prefactor_per_s": 12.5, "log10_rate_once_there_per_s": -1.3, "log10_rate_at_1_bar_per_s": -4.7, "its_range_over_the_methods": [-6.4, -4.7], "free_energy_of_reaction_eV": -1.53}, "900 °C": {"log10_prefactor_per_s": 12.2, "log10_rate_once_there_per_s": 4.3, "log10_rate_at_1_bar_per_s": -0.2, "its_range_over_the_methods": [-1.2, -0.2], "free_energy_of_reaction_eV": -1.46}}}}, {"cell": 2, "atoms_M_and_X": [8, 32], "chosen_for": "a low top", "outcome": "The path has one saddle. The barrier counts from another minimum of the molecule's, which lies 0.30 eV under the path's start.", "over_the_free_gas_and_the_bare_film_eV": {"before the top": {"r²SCAN+rVV10": -0.52, "r²SCAN": -0.39, "rev-vdW-DF2": -0.46, "PBE0-D3(BJ)": -0.42}, "top": {"r²SCAN+rVV10": 1.24, "r²SCAN": 1.36, "rev-vdW-DF2": 1.24, "PBE0-D3(BJ)": 1.41}, "products": {"r²SCAN+rVV10": -1.64, "r²SCAN": -1.76, "rev-vdW-DF2": -1.51, "PBE0-D3(BJ)": -1.49}}, "barrier_eV": {"r²SCAN+rVV10": 1.75, "r²SCAN": 1.75, "rev-vdW-DF2": 1.7, "PBE0-D3(BJ)": 1.83}, "r²SCAN+rVV10": {"zero-point_energies_to_add_eV": {"before the top": 0.08, "top": -0.01, "products": 0.04}, "top's_imaginary_wavenumber_with_the_rest_of_the_film_held_per_cm": 626, "bare_film": {"M's_neighbours_Å": "O 1.64, O 1.64, C 1.85, C 1.85", "X's_neighbours_Å": "H 1.10, H 1.10, H 1.10, Si 1.85", "angles_at_X_from_M_degrees": [111, 111, 113], "distances_Å": {"M–X": 1.85}, "Bader_charges": {"M": 3.04, "X": -0.73}, "gap_at_Γ_eV": {"r²SCAN+rVV10": 5.89, "PBE0-D3(BJ)": 7.66}}, "before the top": {"distances_Å": {"M–X": 1.85, "M–Y": 3.32, "Y–H": 0.96, "X–H": 3.62}, "Bader_charges": {"M": 3.04, "X": -0.73, "Y": -0.8, "H": 0.75}, "Y's_neighbours_Å": "H 0.96", "gap_at_Γ_eV": {"r²SCAN+rVV10": 5.84, "PBE0-D3(BJ)": 7.62}}, "top": {"distances_Å": {"M–X": 2.11, "M–Y": 2.0, "Y–H": 1.26, "X–H": 1.27}, "Bader_charges": {"M": 3.07, "X": -0.68, "Y": -0.8, "H": 0.44}, "gap_at_Γ_eV": {"r²SCAN+rVV10": 5.99, "PBE0-D3(BJ)": 7.78}}, "products": {"distances_Å": {"M–Y": 1.6}, "Bader_charges": {"M": 3.16, "Y": -0.86}, "Y's_neighbours_Å": "Si 1.60", "gap_at_Γ_eV": {"r²SCAN+rVV10": 5.92, "PBE0-D3(BJ)": 7.68}}, "atoms_about_M_at_the_top_Å": "Si(M) 0.00 0.00 0.00; O 0.41 -1.38 0.76; O -0.68 -0.61 -1.39; H(H) 1.55 0.93 0.12; C -1.35 1.09 0.64; F(Y) 1.17 0.93 1.33; C(X) 1.58 0.79 -1.14; H -1.35 1.09 1.73; H -1.18 2.13 0.31; H -2.32 0.77 0.26; H 1.83 -0.14 -1.65; H 1.01 1.46 -1.78; H 2.54 1.31 -0.98; H 2.69 -1.53 0.39; H 3.86 -0.27 0.77; H 0.46 0.88 -3.91", "rates": {"25 °C": {"log10_prefactor_per_s": 13.6, "log10_rate_once_there_per_s": -16.1, "log10_rate_at_1_bar_per_s": -16.1, "its_range_over_the_methods": [-18.0, -15.4], "free_energy_of_reaction_eV": -1.6}, "400 °C": {"log10_prefactor_per_s": 12.7, "log10_rate_once_there_per_s": -0.4, "log10_rate_at_1_bar_per_s": -3.7, "its_range_over_the_methods": [-5.0, -3.7], "free_energy_of_reaction_eV": -1.56}, "900 °C": {"log10_prefactor_per_s": 12.5, "log10_rate_once_there_per_s": 4.9, "log10_rate_at_1_bar_per_s": 0.3, "its_range_over_the_methods": [-0.4, 0.3], "free_energy_of_reaction_eV": -1.48}}}}, {"cell": 2, "atoms_M_and_X": [21, 25], "chosen_for": "being typical", "outcome": "The path has one saddle. The barrier counts from another minimum of the molecule's, which lies 0.11 eV under the path's start.", "over_the_free_gas_and_the_bare_film_eV": {"before the top": {"r²SCAN+rVV10": -0.52, "r²SCAN": -0.39, "rev-vdW-DF2": -0.47, "PBE0-D3(BJ)": -0.42}, "top": {"r²SCAN+rVV10": 1.39, "r²SCAN": 1.53, "rev-vdW-DF2": 1.45, "PBE0-D3(BJ)": 1.59}, "products": {"r²SCAN+rVV10": -1.62, "r²SCAN": -1.74, "rev-vdW-DF2": -1.5, "PBE0-D3(BJ)": -1.46}}, "barrier_eV": {"r²SCAN+rVV10": 1.91, "r²SCAN": 1.92, "rev-vdW-DF2": 1.91, "PBE0-D3(BJ)": 2.01}, "r²SCAN+rVV10": {"zero-point_energies_to_add_eV": {"before the top": 0.07, "top": -0.02, "products": 0.04}, "top's_imaginary_wavenumber_with_the_rest_of_the_film_held_per_cm": 685, "bare_film": {"M's_neighbours_Å": "O 1.62, O 1.62, O 1.63, C 1.84", "X's_neighbours_Å": "H 1.09, H 1.09, H 1.09, Si 1.84", "angles_at_X_from_M_degrees": [110, 111, 112], "distances_Å": {"M–X": 1.84}, "Bader_charges": {"M": 3.16, "X": -0.74}, "gap_at_Γ_eV": {"r²SCAN+rVV10": 5.89, "PBE0-D3(BJ)": 7.66}}, "before the top": {"distances_Å": {"M–X": 1.84, "M–Y": 4.05, "Y–H": 0.96, "X–H": 4.55}, "Bader_charges": {"M": 3.16, "X": -0.74, "Y": -0.8, "H": 0.75}, "Y's_neighbours_Å": "H 0.96", "gap_at_Γ_eV": {"r²SCAN+rVV10": 5.93, "PBE0-D3(BJ)": 7.7}}, "top": {"distances_Å": {"M–X": 2.08, "M–Y": 1.99, "Y–H": 1.24, "X–H": 1.29}, "Bader_charges": {"M": 3.21, "X": -0.69, "Y": -0.8, "H": 0.46}, "gap_at_Γ_eV": {"r²SCAN+rVV10": 5.82, "PBE0-D3(BJ)": 7.58}}, "products": {"distances_Å": {"M–Y": 1.59}, "Bader_charges": {"M": 3.28, "Y": -0.85}, "Y's_neighbours_Å": "Si 1.59", "gap_at_Γ_eV": {"r²SCAN+rVV10": 5.9, "PBE0-D3(BJ)": 7.66}}, "atoms_about_M_at_the_top_Å": "Si(M) 0.00 0.00 0.00; O -1.19 -1.09 0.08; O 1.46 -0.45 -0.53; O 0.23 0.27 1.61; H(H) -0.47 1.26 -1.20; F(Y) -0.52 0.24 -1.90; C(X) -0.21 2.06 -0.22; H 0.81 2.25 0.12; H -0.94 2.27 0.56; H -0.39 2.78 -1.04; H -3.06 0.81 -0.69; H 1.55 0.73 -3.01; H -2.94 2.59 -0.68; H -0.94 1.32 -4.33; H -1.37 3.38 -2.86; H 0.54 4.61 1.08", "rates": {"25 °C": {"log10_prefactor_per_s": 13.7, "log10_rate_once_there_per_s": -18.6, "log10_rate_at_1_bar_per_s": -18.7, "its_range_over_the_methods": [-20.8, -18.7], "free_energy_of_reaction_eV": -1.59}, "400 °C": {"log10_prefactor_per_s": 12.8, "log10_rate_once_there_per_s": -1.5, "log10_rate_at_1_bar_per_s": -4.7, "its_range_over_the_methods": [-6.2, -4.7], "free_energy_of_reaction_eV": -1.56}, "900 °C": {"log10_prefactor_per_s": 12.5, "log10_rate_once_there_per_s": 4.3, "log10_rate_at_1_bar_per_s": -0.3, "its_range_over_the_methods": [-1.1, -0.3], "free_energy_of_reaction_eV": -1.48}}}}], "run_times": ["r²SCAN+rVV10 relaxation of the film alone, in VASP, 3 runs (143 atoms): 249 to 513 s each on 16 vCPUs (Intel Xeon).", "a search for the reaction's paths with the learned potential PET-MAD and D3(BJ), 3 runs (145 atoms): 4,198 to 5,462 s each on 8 vCPUs (AMD EPYC, Intel Xeon).", "r²SCAN+rVV10 search for the saddle and its two sides, in VASP, with the learned potential PET-MAD choosing the steps, 6 runs (145 atoms): 2,003 to 4,707 s each on 16 vCPUs (AMD EPYC, Intel Xeon).", "r²SCAN+rVV10 relaxation of the products, in VASP, with the learned potential PET-MAD choosing the steps, 12 runs (140 atoms): 167 to 566 s each on 16 vCPUs (AMD EPYC, Intel Xeon).", "single points in r²SCAN+rVV10, then rev-vdW-DF2, then r²SCAN, then PBE0-D3(BJ), in VASP, 22 runs (2 to 145 atoms): 166 to 2,494 s each on 16 vCPUs (AMD EPYC, Intel Xeon).", "r²SCAN+rVV10 vibrations of the reacting atoms, by finite differences, in VASP, 24 runs (140 to 145 atoms): 405 to 2,773 s each on 16 vCPUs (AMD EPYC, Intel Xeon).", "r²SCAN+rVV10 single points with no spin, opposed spins and as a triplet, in VASP, 12 runs (140 to 145 atoms): 481 to 1,036 s each on 16 vCPUs (AMD EPYC, Intel Xeon).", "r²SCAN+rVV10 relaxation of the film once the gas is taken out, in VASP, with the learned potential PET-MAD choosing the steps, 6 runs (143 atoms): 199 to 655 s each on 16 vCPUs (AMD EPYC, Intel Xeon).", "r²SCAN+rVV10 relaxation and vibrations of the free gas, in VASP, 2 runs (2 to 5 atoms): 341 to 632 s each on 16 vCPUs (Intel Xeon)."]}